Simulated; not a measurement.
{"series": "The ions of TaCl2X2, in the gas", "what_changes": "the ligand X", "about": "These values are gathered from the members' own records, and the series may have further members that aren't given here. A pair of members is compared in the methods that have both. The methods disagree on it if two put it in opposite orders, each by more than any stated margin, and it's otherwise too close to tell if one is within that margin. Signs are counted likewise. A percentage is null where the mean size is within the margin. Agreement between methods doesn't show that they're right.", "quantities": [{"quantity": "the vertical ionisation energy, in eV", "methods_and_checks": ["Single points in PySCF, in a triple-zeta basis with diffuse functions (quadruple zeta for CCSD(T)), on ωB97X-D3(BJ) structures, with a shared spin–orbit shift and, unless the value is vertical, zero-point energy. A member may never have been made. The check that follows covers only the members that are marked as within it. On 24 measured vertical ionisation energies of transition metals' compounds (d⁰ and d¹⁰ halides and oxides, metallocenes and two carbonyls), ωB97M-V is off by a mean of 0.22 eV (2.3%), which passes the limit of 5% that was set beforehand, as do its trends."], "members": [{"member": "TaH2Cl2 (X = H)", "ωB97M-V": 8.03, "PBE0-D3(BJ)": 7.96, "r²SCAN-D4": 7.9, "B2GP-PLYP-D3(BJ)": 7.88, "CCSD(T)": 7.92}, {"member": "TaF2Cl2 (X = F)", "ωB97M-V": 8.34, "PBE0-D3(BJ)": 8.25, "r²SCAN-D4": 8.12, "B2GP-PLYP-D3(BJ)": 8.13, "CCSD(T)": 8.18}, {"member": "TaCl2Br2 (X = Br)", "ωB97M-V": 7.55, "PBE0-D3(BJ)": 7.38, "r²SCAN-D4": 7.23, "B2GP-PLYP-D3(BJ)": 7.19, "CCSD(T)": 7.3}], "agreement": {"margin": 0.05, "all methods": {"on_each_member's_sign": {"agree": 3, "disagree": 0}, "on_each_pair's_order": {"agree": 3, "disagree": 0}}, "PBE0-D3(BJ) against ωB97M-V": {"on_each_member's_sign": {"agree": 3, "disagree": 0}, "on_each_pair's_order": {"agree": 3, "disagree": 0}, "mean_difference": -0.11, "mean_absolute_difference_as_percent_of_the_mean_size": 1.4, "mean_absolute_difference_in_changes_between_members_as_percent_of_their_mean_size": 12.7}, "r²SCAN-D4 against ωB97M-V": {"on_each_member's_sign": {"agree": 3, "disagree": 0}, "on_each_pair's_order": {"agree": 3, "disagree": 0}, "mean_difference": -0.223, "mean_absolute_difference_as_percent_of_the_mean_size": 2.8, "mean_absolute_difference_in_changes_between_members_as_percent_of_their_mean_size": 24.1}, "B2GP-PLYP-D3(BJ) against ωB97M-V": {"on_each_member's_sign": {"agree": 3, "disagree": 0}, "on_each_pair's_order": {"agree": 3, "disagree": 0}, "mean_difference": -0.24, "mean_absolute_difference_as_percent_of_the_mean_size": 3.0, "mean_absolute_difference_in_changes_between_members_as_percent_of_their_mean_size": 26.6}, "CCSD(T) against ωB97M-V": {"on_each_member's_sign": {"agree": 3, "disagree": 0}, "on_each_pair's_order": {"agree": 3, "disagree": 0}, "mean_difference": -0.173, "mean_absolute_difference_as_percent_of_the_mean_size": 2.2, "mean_absolute_difference_in_changes_between_members_as_percent_of_their_mean_size": 17.7}}}, {"quantity": "the adiabatic ionisation energy, in eV", "methods_and_checks": ["Single points in PySCF, in a triple-zeta basis with diffuse functions (quadruple zeta for CCSD(T)), on ωB97X-D3(BJ) structures, with a shared spin–orbit shift and, unless the value is vertical, zero-point energy. A member may never have been made. Each ion has the lowest form that any start reached. Other isomers weren't searched for, and may lie lower. The check that follows covers only the members that are marked as within it. On 23 measured adiabatic ionisation energies of transition metals' compounds (small oxides, carbonyls, Cp compounds and three monofluorides), ωB97M-V is off by a mean of 0.22 eV (2.9%), which passes the limit of 5% that was set beforehand, as do its trends."], "members": [{"member": "TaH2Cl2 (X = H)", "ωB97M-V": 7.78, "PBE0-D3(BJ)": 7.7, "r²SCAN-D4": 7.65, "B2GP-PLYP-D3(BJ)": 7.65, "CCSD(T)": 7.73}, {"member": "TaF2Cl2 (X = F)", "ωB97M-V": 7.45, "PBE0-D3(BJ)": 7.35, "r²SCAN-D4": 7.26, "B2GP-PLYP-D3(BJ)": 7.3, "CCSD(T)": 7.37}, {"member": "TaCl2Br2 (X = Br)", "ωB97M-V": 7.15, "PBE0-D3(BJ)": 7.0, "r²SCAN-D4": 6.88, "B2GP-PLYP-D3(BJ)": 6.86, "CCSD(T)": 7.0}], "agreement": {"margin": 0.05, "all methods": {"on_each_member's_sign": {"agree": 3, "disagree": 0}, "on_each_pair's_order": {"agree": 3, "disagree": 0}}, "PBE0-D3(BJ) against ωB97M-V": {"on_each_member's_sign": {"agree": 3, "disagree": 0}, "on_each_pair's_order": {"agree": 3, "disagree": 0}, "mean_difference": -0.11, "mean_absolute_difference_as_percent_of_the_mean_size": 1.5, "mean_absolute_difference_in_changes_between_members_as_percent_of_their_mean_size": 11.1}, "r²SCAN-D4 against ωB97M-V": {"on_each_member's_sign": {"agree": 3, "disagree": 0}, "on_each_pair's_order": {"agree": 3, "disagree": 0}, "mean_difference": -0.197, "mean_absolute_difference_as_percent_of_the_mean_size": 2.6, "mean_absolute_difference_in_changes_between_members_as_percent_of_their_mean_size": 22.2}, "B2GP-PLYP-D3(BJ) against ωB97M-V": {"on_each_member's_sign": {"agree": 3, "disagree": 0}, "on_each_pair's_order": {"agree": 3, "disagree": 0}, "mean_difference": -0.19, "mean_absolute_difference_as_percent_of_the_mean_size": 2.5, "mean_absolute_difference_in_changes_between_members_as_percent_of_their_mean_size": 25.4}, "CCSD(T) against ωB97M-V": {"on_each_member's_sign": {"agree": 3, "disagree": 0}, "on_each_pair's_order": {"agree": 3, "disagree": 0}, "mean_difference": -0.0933, "mean_absolute_difference_as_percent_of_the_mean_size": 1.3, "mean_absolute_difference_in_changes_between_members_as_percent_of_their_mean_size": 15.9}}}, {"quantity": "the adiabatic electron affinity, in eV", "methods_and_checks": ["Single points in PySCF, in a triple-zeta basis with diffuse functions (quadruple zeta for CCSD(T)), on ωB97X-D3(BJ) structures, with a shared spin–orbit shift and, unless the value is vertical, zero-point energy. A member may never have been made. Each ion has the lowest form that any start reached. Other isomers weren't searched for, and may lie lower. The check that follows covers only the members that are marked as within it. On 36 measured adiabatic electron affinities of transition metals' compounds (mostly oxides and carbonyls, with only two halides), ωB97M-V is off by a mean of 0.20 eV (9.8%), which passes the limit of 12% that was set beforehand, as do its trends."], "members": [{"member": "TaH2Cl2 (X = H)", "ωB97M-V": 1.43, "PBE0-D3(BJ)": 1.39, "r²SCAN-D4": 1.37, "B2GP-PLYP-D3(BJ)": 1.29, "CCSD(T)": 1.36}, {"member": "TaF2Cl2 (X = F)", "ωB97M-V": 2.02, "PBE0-D3(BJ)": 1.8, "r²SCAN-D4": 1.8, "B2GP-PLYP-D3(BJ)": 1.96, "CCSD(T)": 2.1}, {"member": "TaCl2Br2 (X = Br)", "ωB97M-V": 2.08, "PBE0-D3(BJ)": 1.93, "r²SCAN-D4": 1.85, "B2GP-PLYP-D3(BJ)": 1.87, "CCSD(T)": 1.98}], "agreement": {"margin": 0.05, "all methods": {"on_each_member's_sign": {"agree": 3, "disagree": 0}, "on_each_pair's_order": {"agree": 2, "disagree": 1}}, "PBE0-D3(BJ) against ωB97M-V": {"on_each_member's_sign": {"agree": 3, "disagree": 0}, "on_each_pair's_order": {"agree": 3, "disagree": 0}, "mean_difference": -0.137, "mean_absolute_difference_as_percent_of_the_mean_size": 7.4, "mean_absolute_difference_in_changes_between_members_as_percent_of_their_mean_size": 27.7}, "r²SCAN-D4 against ωB97M-V": {"on_each_member's_sign": {"agree": 3, "disagree": 0}, "on_each_pair's_order": {"agree": 2, "disagree": 0, "too_close_to_tell": 1}, "mean_difference": -0.17, "mean_absolute_difference_as_percent_of_the_mean_size": 9.2, "mean_absolute_difference_in_changes_between_members_as_percent_of_their_mean_size": 26.2}, "B2GP-PLYP-D3(BJ) against ωB97M-V": {"on_each_member's_sign": {"agree": 3, "disagree": 0}, "on_each_pair's_order": {"agree": 2, "disagree": 1}, "mean_difference": -0.137, "mean_absolute_difference_as_percent_of_the_mean_size": 7.4, "mean_absolute_difference_in_changes_between_members_as_percent_of_their_mean_size": 23.1}, "CCSD(T) against ωB97M-V": {"on_each_member's_sign": {"agree": 3, "disagree": 0}, "on_each_pair's_order": {"agree": 2, "disagree": 1}, "mean_difference": -0.03, "mean_absolute_difference_as_percent_of_the_mean_size": 4.5, "mean_absolute_difference_in_changes_between_members_as_percent_of_their_mean_size": 27.7}}}, {"quantity": "the peak of the total cross section for ionisation by electrons, in Å²", "methods_and_checks": ["The binary-encounter-Bethe (BEB) model, on PySCF's Hartree–Fock orbitals with its threshold moved to DFT's ionisation energy, or on G₀W₀'s levels from ωB97X-D3(BJ). Both have core potentials beyond Ne. On 1 measured peak cross section of a transition metal's compound, BEB on Hartree–Fock's levels is off by 0.30 Å² (2.0%), but that is too few to judge."], "members": [{"member": "TaH2Cl2 (X = H)", "BEB on Hartree–Fock's levels": 11.2, "BEB on G₀W₀'s levels": 12.6}, {"member": "TaF2Cl2 (X = F)", "BEB on Hartree–Fock's levels": 11.2, "BEB on G₀W₀'s levels": 13.1}, {"member": "TaCl2Br2 (X = Br)", "BEB on Hartree–Fock's levels": 17.3, "BEB on G₀W₀'s levels": 19.9}], "agreement": {"BEB on G₀W₀'s levels against BEB on Hartree–Fock's levels": {"on_each_member's_sign": {"agree": 3, "disagree": 0}, "on_each_pair's_order": {"agree": 2, "disagree": 0, "too_close_to_tell": 1}, "mean_difference": 1.97, "mean_absolute_difference_as_percent_of_the_mean_size": 14.9, "mean_absolute_difference_in_changes_between_members_as_percent_of_their_mean_size": 19.7}}}, {"quantity": "the mean static electronic polarisability, in Å³", "methods_and_checks": ["ωB97M-V without its VV10 term, in PySCF, with all electrons in x2c-TZVPPall and diffuse functions. The polarisability is the electronic part alone, from the dipole in small static fields. The check that follows covers only the members that are marked as within it. On 16 measured polarisabilities (of hydrides, halides, three metallocenes and OsO4), ωB97M-V is off by a mean of 0.31 Å³ (3.6%), which passes the limit of 6% that was set beforehand, as do its trends."], "members": [{"member": "TaH2Cl2 (X = H)", "ωB97M-V": 10.8}, {"member": "TaF2Cl2 (X = F)", "ωB97M-V": 10.3}, {"member": "TaCl2Br2 (X = Br)", "ωB97M-V": 17.2}]}]}